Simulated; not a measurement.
{"material": "BaSn₀.₂₅Ge₀.₇₅O₃/Ba₀.₅Pb₀.₅TiO₃ on DyScO₃(001)", "family": "junctions of perovskite oxides", "design": {"substrate": "DyScO3", "face": "001", "first": "BaSn0.25Ge0.75O3", "second": "Ba0.5Pb0.5TiO3"}, "junction": "BaSn₀.₂₅Ge₀.₇₅O₃/Ba₀.₅Pb₀.₅TiO₃ on DyScO₃(001)", "structure": "perovskite", "substrate": "DyScO₃", "face": "(001)", "method": {"program": "dft", "version": "0.2.0 for most permittivities and relaxations of superlattices", "settings": "PAW at 520 eV. Each layer is relaxed in r²SCAN as a strained bulk crystal. Its band edges are those of a dielectric-dependent hybrid, which is PBE0 with its share of exact exchange set once to the inverse of the layer's electronic permittivity in r²SCAN. r²SCAN adds the shifts from a finer k-mesh and from spin–orbit coupling. The potentials at the atoms of an r²SCAN superlattice line up the two layers, whose middles are held while the interfaces relax, and the barriers are the mean of its two interfaces'."}, "check_against_measurements": {"summary": "The barrier for holes was compared with five measured junctions (Schafranek et al., 2011; Treske et al., 2015; Baniecki et al., 2017; Kim et al., 2019; Hoffmann et al., 2026), which are too few for a verdict. Two of the five are photoemission values that their authors think 0.3 and 0.4 eV too small, and two more junctions were left out since laboratories disagree. Its mean error was 0.58 eV in a value, more than the measured values' mean size of 0.34 eV, and 0.43 eV in a change between two junctions, which beats predicting no change (0.73 eV) only through one of the five. Two barriers calculated as 1.1 eV were measured as 0.16 and 0.30 eV, and one calculated as −0.54 eV as 0.15 eV. HSE06, which hadn't been chosen beforehand, did better on the same five, with 0.37 eV in a value and 0.16 eV in a change. The barrier for electrons did worse than predicting no change, with a mean error of 1.2 eV on six junctions, whose values were derived from valence offsets and gaps, or from tunnelling fits that their authors call underestimates (Kim et al., 2017 and 2019; Cho et al., 2021). Alloys and the gaps are unchecked.", "properties": {"barrier for holes": {"bar": "missed, with too few cases, an error in a change of 0.43 eV, against a bar of 0.35 and 0.73 for predicting no change, and an error in a value of 0.58 eV, against a bar of 0.17", "least_change_taken_as_resolved": "0.75 eV"}}, "failed": {"barrier for electrons": "an error in a change of 0.83 eV, against a bar of 0.13 and 0.27 for predicting no change"}}, "warnings": "An alloy is one small ordered cell, the interfaces are undoped, and the atoms don't vibrate. Whether a layer could be grown, or would relax its strain, separate or take another structure, is untested. Each bulk layer keeps a centre of inversion, so a ferroelectric is calculated unpolarised. The superlattice's free planes can polarise. In five junctions with a titanate, barring their moves in the plane changed the r²SCAN line-up by up to 0.05 eV. Relaxed in the DFT code's r²SCAN, eleven alloys' lattice constants lay from 0.1% below to 0.8% above the interpolated ones, so an alloy's strains can be out by that much. Two B cations in equal amounts are in rock-salt order, whose gap may be far from a random alloy's. The layers share an AO plane at one interface and a BO₂ plane at the other, and the barriers are the mean of the two. Those planes leave no charge even where the cations' valences differ, so any electron gas is left out.", "definitions": "The barrier for electrons is the second layer's conduction edge less the first's, and that for holes is the first's valence edge less the second's. Of the four methods, the last is the result, and the only one that the check against measurements speaks of. The substrate only sets the lattice in the plane. Strain is positive under tension, against a lattice that in an alloy is interpolated linearly between calculated ones.", "barriers_from_the_first_layer_into_the_second_eV": {"r²SCAN": {"electrons": 1.462, "holes": -0.111}, "HSE06": {"electrons": 1.699, "holes": -0.539}, "dielectric-dependent hybrid": {"electrons": 1.586, "holes": -0.645}, "that hybrid with spin–orbit coupling": {"electrons": 1.557, "holes": -0.655}}, "calculated_alignment": "staggered (type II)", "layers": [{"material": "BaSn₀.₂₅Ge₀.₇₅O₃", "is_an_ordered_model_of_an_alloy": true, "strains_along_the_cell_vectors_in_the_plane_percent": [-0.87, -0.87], "principal_strains_in_the_plane_percent": [-0.87, -0.87], "strain_along_the_growth_percent": 0.82, "mean_bonds_A": {"Sn–O": 2.066, "Ge–O": 1.951}, "mean_B_O_B_angles_degrees": {"in the plane": 180.0, "across the plane": 180.0}, "electronic_permittivity_r2scan": 5.12, "share_of_exact_exchange": 0.195, "orbitals_of_the_edges_r2scan": {"valence": {"O 2p": 1.0}, "conduction": {"O 2s": 0.24, "O 2p": 0.028, "Sn 5s": 0.219, "Ge 4s": 0.496, "Ba 6s": 0.013}}, "gap_eV": {"r²SCAN": 0.46, "HSE06": 1.45, "dielectric-dependent hybrid": 1.617, "that hybrid with spin–orbit coupling": 1.62}, "structure_before_relaxing_A": {"symbols": ["O", "O", "O", "O", "O", "O", "O", "O", "O", "O", "O", "O", "Sn", "Ge", "Ge", "Ge", "Ba", "Ba", "Ba", "Ba"], "cell": [[5.567, 0.0, 0.0], [0.0, 5.567, 0.0], [0.0, 0.0, 7.984874]], "positions": [[1.252575, 1.530925, -0.199602], [4.036075, 1.252575, 0.199602], [1.530925, 4.314425, -0.199602], [4.314425, 4.036075, 0.199602], [0.278377, 0.0, 1.996219], [2.505123, 2.7835, 1.996219], [1.252575, 1.530925, 4.19204], [4.036075, 1.252575, 3.792835], [1.530925, 4.314425, 4.19204], [4.314425, 4.036075, 3.792835], [-0.278377, 0.0, 5.988656], [3.061877, 2.7835, 5.988656], [0.0, 0.0, 0.0], [2.7835, 2.7835, 0.0], [0.0, 0.0, 3.992437], [2.7835, 2.7835, 3.992437], [2.7835, 0.0, 1.996219], [0.0, 2.7835, 1.996219], [2.7835, 0.0, 5.988656], [0.0, 2.7835, 5.988656]]}, "structure_after_relaxing_A": {"symbols": ["O", "O", "O", "O", "O", "O", "O", "O", "O", "O", "O", "O", "Sn", "Ge", "Ge", "Ge", "Ba", "Ba", "Ba", "Ba"], "cell": [[5.567, 0.0, 0.0], [0.0, 5.567, 0.0], [-2.2e-05, -1.4e-05, 8.008368]], "positions": [[1.457612, 1.457348, 8.008355], [4.109639, 1.457634, 3.5e-05], [1.457339, 4.109352, 8.008334], [4.109366, 4.109638, 1.3e-05], [2.7e-05, 1e-06, 2.07679], [2.783447, 2.783467, 2.089108], [1.380953, 1.381043, 4.004204], [4.185959, 1.380942, 4.004153], [1.381019, 4.186045, 4.004216], [4.186025, 4.185944, 4.004164], [5.56695, -1.5e-05, 5.931578], [2.783531, 2.783519, 5.91926], [0.0, -0.0, -0.0], [2.7835, 2.7835, -0.0], [-1.1e-05, -7e-06, 4.004184], [2.783489, 2.783493, 4.004184], [2.783493, -2.3e-05, 2.05662], [-1.1e-05, 2.783498, 2.05662], [2.783484, 9e-06, 5.951748], [-1.1e-05, 2.783488, 5.951748]]}}, {"material": "Ba₀.₅Pb₀.₅TiO₃", "is_an_ordered_model_of_an_alloy": true, "strains_along_the_cell_vectors_in_the_plane_percent": [-0.7, -0.7], "principal_strains_in_the_plane_percent": [-0.7, -0.7], "strain_along_the_growth_percent": 0.57, "mean_bonds_A": {"Ti–O": 1.977}, "mean_B_O_B_angles_degrees": {"in the plane": 179.4, "across the plane": 180.0}, "electronic_permittivity_r2scan": 6.73, "share_of_exact_exchange": 0.149, "orbitals_of_the_edges_r2scan": {"valence": {"O 2p": 0.744, "Pb 6s": 0.255}, "conduction": {"Ti 3d": 0.999}}, "gap_eV": {"r²SCAN": 1.811, "HSE06": 2.61, "dielectric-dependent hybrid": 2.558, "that hybrid with spin–orbit coupling": 2.521}, "structure_before_relaxing_A": {"symbols": ["O", "O", "O", "O", "O", "O", "O", "O", "O", "O", "O", "O", "Ti", "Ti", "Ti", "Ti", "Ba", "Pb", "Ba", "Pb"], "cell": [[5.567, 0.0, 0.0], [0.0, 5.567, 0.0], [0.0, 0.0, 7.962282]], "positions": [[1.252575, 1.530925, -0.199034], [4.036075, 1.252575, 0.199034], [1.530925, 4.314425, -0.199034], [4.314425, 4.036075, 0.199034], [0.278382, 0.0, 1.99057], [2.505118, 2.7835, 1.99057], [1.252575, 1.530925, 4.180175], [4.036075, 1.252575, 3.782107], [1.530925, 4.314425, 4.180175], [4.314425, 4.036075, 3.782107], [-0.278382, 0.0, 5.971711], [3.061882, 2.7835, 5.971711], [0.0, 0.0, 0.0], [2.7835, 2.7835, 0.0], [0.0, 0.0, 3.981141], [2.7835, 2.7835, 3.981141], [2.7835, 0.0, 1.99057], [0.0, 2.7835, 1.99057], [2.7835, 0.0, 5.971711], [0.0, 2.7835, 5.971711]]}, "structure_after_relaxing_A": {"symbols": ["O", "O", "O", "O", "O", "O", "O", "O", "O", "O", "O", "O", "Ti", "Ti", "Ti", "Ti", "Ba", "Pb", "Ba", "Pb"], "cell": [[5.567, 0.0, 0.0], [0.0, 5.567, 0.0], [0.0, 0.0, 7.974102]], "positions": [[1.384466, 1.399039, 7.974023], [4.182568, 1.399061, 0.000162], [1.384432, 4.167939, 7.97394], [4.182534, 4.167961, 7.9e-05], [0.000183, -9.1e-05, 1.993526], [2.783188, 2.783581, 1.993526], [1.384466, 1.399039, 3.98713], [4.182568, 1.399061, 3.986889], [1.384432, 4.167939, 3.987213], [4.182534, 4.167961, 3.986972], [5.566817, 9.1e-05, 5.980577], [2.783812, 2.783419, 5.980577], [0.0, 0.0, 0.0], [2.7835, 2.7835, 0.0], [0.0, 0.0, 3.987051], [2.7835, 2.7835, 3.987051], [2.783563, 2.3e-05, 1.993526], [0.000244, 2.783577, 1.993526], [2.783437, -2.3e-05, 5.980577], [-0.000244, 2.783423, 5.980577]]}}], "superlattice": {"thicknesses_A": {"Ba₀.₅Pb₀.₅TiO₃": 21.9, "BaSn₀.₂₅Ge₀.₇₅O₃": 26.0}, "atoms_held": [1, 3, 6, 8, 11, 14, 17, 20, 23, 26, 29, 31, 34, 36, 39, 42, 45, 48, 51, 53, 56, 59, 63, 66, 70, 73, 76, 79, 82, 85, 89, 92, 95, 98, 102, 105, 108, 111, 115, 118], "structure_before_relaxing_A": {"symbols": ["O", "O", "O", "O", "O", "O", "O", "O", "O", "O", "O", "O", "O", "O", "O", "O", "O", "O", "O", "O", "O", "O", "O", "O", "O", "O", "O", "O", "O", "O", "O", "O", "O", "Ti", "Ti", "Ti", "Ti", "Ti", "Ti", "Ti", "Ti", "Ti", "Ti", "Ti", "Ba", "Ba", "Ba", "Pb", "Pb", "Pb", "Ba", "Ba", "Pb", "Pb", "Pb", "O", "O", "O", "O", "O", "O", "O", "O", "O", "O", "O", "O", "O", "O", "O", "O", "O", "O", "O", "O", "O", "O", "O", "O", "O", "O", "O", "O", "O", "O", "O", "O", "O", "O", "O", "O", "O", "O", "O", "Sn", "Sn", "Sn", "Ge", "Ge", "Ge", "Ge", "Ge", "Ge", "Ge", "Ge", "Ge", "Ge", "Ba", "Ba", "Ba", "Ba", "Ba", "Ba", "Ba", "Ba", "Ba", "Ba", "Ba", "Ba", "Ba"], "cell": [[5.567, 0.0, 0.0], [0.0, 5.567, 0.0], [-7.2e-05, -4.6e-05, 47.955977]], "positions": [[1.384394, 1.398994, 47.955897], [1.384466, 1.399039, 7.974023], [1.384466, 1.399039, 15.948125], [4.182568, 1.399061, 7.974264], [4.182568, 1.399061, 15.948366], [1.38436, 4.167894, 47.955814], [1.384432, 4.167939, 7.97394], [1.384432, 4.167939, 15.948042], [4.182534, 4.167961, 7.974181], [4.182534, 4.167961, 15.948283], [0.000183, 5.566909, 1.993526], [0.000183, 5.566909, 9.967628], [0.000183, 5.566909, 17.94173], [2.783188, 2.783581, 1.993526], [2.783188, 2.783581, 9.967628], [2.783188, 2.783581, 17.94173], [1.384466, 1.399039, 3.98713], [1.384466, 1.399039, 11.961232], [1.384466, 1.399039, 19.935334], [4.182568, 1.399061, 3.986889], [4.182568, 1.399061, 11.960991], [4.182568, 1.399061, 19.935093], [1.384432, 4.167939, 3.987213], [1.384432, 4.167939, 11.961315], [1.384432, 4.167939, 19.935417], [4.182534, 4.167961, 3.986972], [4.182534, 4.167961, 11.961074], [4.182534, 4.167961, 19.935176], [5.566817, 9.1e-05, 5.980577], [5.566817, 9.1e-05, 13.954679], [2.783812, 2.783419, 5.980577], [2.783812, 2.783419, 13.954679], [2.783812, 2.783419, 21.928781], [-0.0, 0.0, -0.0], [-0.0, 0.0, 7.974102], [-0.0, 0.0, 15.948204], [2.7835, 2.7835, 7.974102], [2.7835, 2.7835, 15.948204], [-0.0, 0.0, 3.987051], [-0.0, 0.0, 11.961153], [-0.0, 0.0, 19.935255], [2.7835, 2.7835, 3.987051], [2.7835, 2.7835, 11.961153], [2.7835, 2.7835, 19.935255], [2.783563, 2.3e-05, 1.993526], [2.783563, 2.3e-05, 9.967628], [2.783563, 2.3e-05, 17.94173], [0.000244, 2.783577, 1.993526], [0.000244, 2.783577, 9.967628], [0.000244, 2.783577, 17.94173], [2.783437, 5.566977, 5.980577], [2.783437, 5.566977, 13.954679], [5.566756, 2.783423, 5.980577], [5.566756, 2.783423, 13.954679], [5.566756, 2.783423, 21.928781], [1.457629, 1.457358, 23.930859], [1.457607, 1.457344, 31.939227], [1.457585, 1.45733, 39.947595], [4.109634, 1.45763, 23.930907], [4.109612, 1.457616, 31.939275], [4.10959, 1.457602, 39.947643], [4.109639, 1.457634, 3.5e-05], [1.457356, 4.109362, 23.930838], [1.457334, 4.109348, 31.939206], [1.457312, 4.109334, 39.947574], [4.109361, 4.109634, 23.930885], [4.109339, 4.10962, 31.939253], [4.109317, 4.109606, 39.947621], [4.109366, 4.109638, 1.3e-05], [2.2e-05, -3e-06, 26.007662], [-0.0, -1.7e-05, 34.01603], [-2.2e-05, -3.1e-05, 42.024398], [2.783442, 2.783463, 26.01998], [2.78342, 2.783449, 34.028348], [2.783398, 2.783435, 42.036716], [1.380948, 1.381039, 27.935076], [1.380926, 1.381025, 35.943444], [1.380904, 1.381011, 43.951812], [4.185954, 1.380938, 27.935025], [4.185932, 1.380924, 35.943393], [4.18591, 1.38091, 43.951761], [1.381014, 4.186041, 27.935088], [1.380992, 4.186027, 35.943456], [1.38097, 4.186013, 43.951824], [4.18602, 4.18594, 27.935036], [4.185998, 4.185926, 35.943404], [4.185976, 4.185912, 43.951772], [5.566967, -5e-06, 21.854082], [5.566945, -1.9e-05, 29.86245], [5.566923, -3.3e-05, 37.870818], [5.566901, 5.566953, 45.879186], [2.783526, 2.783515, 29.850132], [2.783504, 2.783501, 37.8585], [2.783482, 2.783487, 45.866868], [-5e-06, -4e-06, 23.930872], [-2.7e-05, -1.8e-05, 31.93924], [-4.9e-05, -3.2e-05, 39.947608], [2.783495, 2.783496, 23.930872], [2.783473, 2.783482, 31.93924], [2.783451, 2.783468, 39.947608], [2.7835, 2.7835, -0.0], [-1.6e-05, -1.1e-05, 27.935056], [-3.8e-05, -2.5e-05, 35.943424], [-6e-05, -3.9e-05, 43.951792], [2.783484, 2.783489, 27.935056], [2.783462, 2.783475, 35.943424], [2.78344, 2.783461, 43.951792], [2.783488, 5.566973, 25.987492], [2.783466, 5.566959, 33.99586], [2.783444, 5.566945, 42.004228], [-1.6e-05, 2.783494, 25.987492], [-3.8e-05, 2.78348, 33.99586], [-6e-05, 2.783466, 42.004228], [2.783501, 1.9e-05, 21.874252], [2.783479, 5e-06, 29.88262], [2.783457, -9e-06, 37.890988], [2.783435, -2.3e-05, 45.899356], [-1.6e-05, 2.783484, 29.88262], [-3.8e-05, 2.78347, 37.890988], [-6e-05, 2.783456, 45.899356]]}, "structure_after_relaxing_A": {"symbols": ["O", "O", "O", "O", "O", "O", "O", "O", "O", "O", "O", "O", "O", "O", "O", "O", "O", "O", "O", "O", "O", "O", "O", "O", "O", "O", "O", "O", "O", "O", "O", "O", "O", "Ti", "Ti", "Ti", "Ti", "Ti", "Ti", "Ti", "Ti", "Ti", "Ti", "Ti", "Ba", "Ba", "Ba", "Pb", "Pb", "Pb", "Ba", "Ba", "Pb", "Pb", "Pb", "O", "O", "O", "O", "O", "O", "O", "O", "O", "O", "O", "O", "O", "O", "O", "O", "O", "O", "O", "O", "O", "O", "O", "O", "O", "O", "O", "O", "O", "O", "O", "O", "O", "O", "O", "O", "O", "O", "O", "Sn", "Sn", "Sn", "Ge", "Ge", "Ge", "Ge", "Ge", "Ge", "Ge", "Ge", "Ge", "Ge", "Ba", "Ba", "Ba", "Ba", "Ba", "Ba", "Ba", "Ba", "Ba", "Ba", "Ba", "Ba", "Ba"], "cell": [[5.567, 0.0, 0.0], [0.0, 5.567, 0.0], [-7.2e-05, -4.6e-05, 47.955977]], "positions": [[1.404043, 1.422297, 47.959506], [1.384466, 1.399039, 7.974023], [1.383598, 1.397348, 15.94494], [4.182568, 1.399061, 7.974264], [4.183615, 1.397273, 15.945669], [1.404009, 4.144591, 47.959423], [1.384432, 4.167939, 7.97394], [1.383564, 4.16963, 15.944857], [4.182534, 4.167961, 7.974181], [4.183581, 4.169749, 15.945586], [0.000485, 5.566909, 1.944341], [0.000183, 5.566909, 9.967628], [0.000106, 5.566909, 17.942081], [2.775676, 2.783581, 1.9347], [2.783188, 2.783581, 9.967628], [2.782127, 2.783581, 17.93707], [1.385649, 1.395959, 3.969617], [1.384466, 1.399039, 11.961232], [1.385595, 1.400445, 19.921282], [4.182995, 1.39601, 3.968974], [4.182568, 1.399061, 11.960991], [4.18126, 1.400346, 19.920667], [1.385615, 4.171019, 3.9697], [1.384432, 4.167939, 11.961315], [1.385561, 4.166533, 19.921365], [4.182961, 4.171012, 3.969057], [4.182534, 4.167961, 11.961074], [4.181226, 4.166676, 19.92075], [5.566637, 9.1e-05, 5.962811], [5.566817, 9.1e-05, 13.954679], [2.786673, 2.783419, 5.956954], [2.783812, 2.783419, 13.954679], [2.784192, 2.783419, 21.941981], [0.001545, -0.0, 0.011117], [0.0, 0.0, 7.974102], [-0.000737, 0.0, 15.933593], [2.7835, 2.7835, 7.974102], [2.782615, 2.7835, 15.957101], [-0.000841, 0.0, 3.986751], [0.0, -0.0, 11.961153], [-0.000809, 0.0, 19.902211], [2.783746, 2.7835, 3.952296], [2.7835, 2.7835, 11.961153], [2.782385, 2.7835, 19.950447], [2.786109, 2.3e-05, 1.968756], [2.783563, 2.3e-05, 9.967628], [2.783306, 2.3e-05, 17.936113], [0.013107, 2.783577, 1.914594], [0.000244, 2.783577, 9.967628], [5.7e-05, 2.783577, 17.9446], [2.782464, 5.566977, 5.968326], [2.783437, 5.566977, 13.954679], [5.562851, 2.783423, 5.939225], [5.566756, 2.783423, 13.954679], [5.565429, 2.783423, 21.915759], [1.449568, 1.46166, 23.918357], [1.457607, 1.457344, 31.939227], [1.454943, 1.454779, 39.970404], [4.117432, 1.461935, 23.918861], [4.109612, 1.457616, 31.939275], [4.112285, 1.45506, 39.970349], [4.158315, 1.421943, 0.003438], [1.449295, 4.10506, 23.918336], [1.457334, 4.109348, 31.939206], [1.45467, 4.111885, 39.970383], [4.117159, 4.105329, 23.918839], [4.109339, 4.10962, 31.939253], [4.112012, 4.112148, 39.970327], [4.158042, 4.145329, 0.003416], [-0.000102, -3e-06, 26.011162], [0.0, -1.7e-05, 34.01603], [-0.00015, -3.1e-05, 42.074894], [2.783188, 2.783463, 26.034185], [2.78342, 2.783449, 34.028348], [2.783334, 2.783435, 42.033713], [1.378563, 1.377693, 27.936446], [1.380926, 1.381025, 35.943444], [1.39626, 1.395215, 43.989352], [4.188099, 1.377571, 27.936363], [4.185932, 1.380924, 35.943393], [4.169564, 1.395325, 43.989472], [1.378629, 4.189387, 27.936458], [1.380992, 4.186027, 35.943456], [1.396326, 4.171809, 43.989364], [4.188165, 4.189307, 27.936374], [4.185998, 4.185926, 35.943404], [4.16963, 4.171497, 43.989483], [5.566702, -5e-06, 21.897899], [5.566862, -1.9e-05, 29.867493], [5.566923, -3.3e-05, 37.870818], [5.566033, 5.566953, 45.905149], [2.783501, 2.783515, 29.847067], [2.783504, 2.783501, 37.8585], [2.782322, 2.783487, 45.956801], [-0.000121, -4e-06, 23.948312], [-2.7e-05, -1.8e-05, 31.93924], [2e-06, -3.2e-05, 39.960211], [2.783262, 2.783496, 23.8923], [2.783473, 2.783482, 31.93924], [2.783488, 2.783468, 39.992255], [2.787029, 2.7835, -0.008516], [-8.5e-05, -1.1e-05, 27.942969], [-3.8e-05, -2.5e-05, 35.943424], [0.000884, -3.9e-05, 44.001466], [2.783398, 2.783489, 27.934991], [2.783462, 2.783475, 35.943424], [2.784129, 2.783461, 43.972308], [2.783348, 5.566973, 25.997825], [2.783466, 5.566959, 33.99586], [2.783565, 5.566945, 42.028416], [-0.00019, 2.783494, 25.988599], [-3.8e-05, 2.78348, 33.99586], [-2.8e-05, 2.783466, 42.029384], [2.782919, 1.9e-05, 21.917422], [2.78339, 5e-06, 29.885157], [2.783457, -9e-06, 37.890988], [2.784525, -2.3e-05, 45.939665], [-9.7e-05, 2.783484, 29.883722], [-3.8e-05, 2.78347, 37.890988], [0.000872, 2.783456, 45.942792]]}}, "run_times": ["r²SCAN relaxation of a strained layer in the DFT code, 4 runs (20 atoms): 54 to 97 s each on 16 vCPUs (AMD EPYC, Intel Xeon).", "r²SCAN bands and permittivity of a strained layer in the DFT code, 2 runs (20 atoms): 78 to 224 s each on 16 vCPUs (AMD EPYC, Intel Xeon).", "r²SCAN, HSE06, dielectric-dependent hybrid and spin–orbit levels of a strained layer in the DFT code, 2 runs (20 atoms): 119 to 199 s each on 16 vCPUs (AMD EPYC).", "r²SCAN relaxation of the superlattice (120 atoms): 310 s on 16 vCPUs (AMD EPYC)."]}